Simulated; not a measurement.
{"formula": "Rb2YGaBr6", "space_group": "P2_1/c", "property": "refractive index and optical absorption", "method": {"name": "r²SCAN+rVV10 by independent particles, moved to HSE06's gap, without excitons, local fields, phonons or spin–orbit coupling", "program": "dft", "known_error": "In our tests on 54 crystals with direct gaps over 1.2 eV, it missed the refractive index measured below the gap by 3% on average, while Abbe numbers were about a quarter too high, and absorption near the edge was often only half the measured."}, "notes": ["The onsets share the error of HSE06's gap. In our tests on 31 oxides and halides of Zn, Cd, Ga, In, Ge, Sn or Sb, HSE06's gap was nearly always narrower than the measured one, by 0.55 eV on average.", "Coordinates of k are in the reciprocal axes of the conventional cell.", "The remaining notes are on the crystal's structure and ground state.", "The gap of a halide in r²SCAN+rVV10 is typically 25 to 35% too narrow, by our tests."], "values": {"refractive_index_at_long_wavelengths": 1.87, "electronic_permittivity": 3.49, "refractive_index_at_589_nm": 1.93, "refractive_index_at_589_nm_by_polarisation": {"at 15° from a": 1.91, "at 48° from c": 1.93, "along b": 1.94}, "birefringence_at_long_wavelengths": 0.019, "birefringence_at_589_nm": 0.021, "abbe_number": 19, "onset_of_direct_absorption_at_1_per_μm_eV": 4.09, "onset_above_band_gap_eV": 0.1, "onset_of_direct_absorption_at_10_per_μm_eV": 4.24, "direct_absorption_at_589_nm_per_μm": 0, "efficiency_of_an_ideal_solar_cell_0.5_μm_thick_by_direct_absorption_percent": 0.0}, "structure": {"cell": {"a": 7.561, "b": 8.279, "c": 13.341, "beta": 123.08}, "sites": [["Rb", "4e", 0.2849, 0.0862, 0.7488], ["Y", "2a", 0, 0, 0], ["Ga", "2d", 0.5, 0, 0.5], ["Br", "4e", 0.1406, 0.0209, 0.2407], ["Br", "4e", 0.2183, 0.7081, 0.0468], ["Br", "4e", 0.3522, 0.1765, 0.0456]], "relaxed_in": "r²SCAN+rVV10", "starting_structure": "a calculated one from the Alexandria database"}, "ground_state": {"method": "r²SCAN+rVV10", "program": "dft", "energy_above_hull_meV_per_atom": 50, "magnetic_order": "none"}, "notes_on_the_results": {"notes": ["Every transition is moved up by 0.58 eV, which makes the least direct gap 4.06 eV, as in HSE06. The band gap in HSE06 is 3.99 eV, and without phonons nothing is absorbed between the two.", "The transition across r²SCAN+rVV10's least direct gap, at the zone-boundary point k = (0.5, 0, 0), is allowed: its Kane energy 2|p|²/m is 1.02 eV, as a mean over polarisations. Another strong transition lies only 0.07 eV higher, and isn't counted.", "The polarisations' onsets lie close together: their spread, from where one reaches 1 per μm to where all do, is 0.05 eV.", "Up to 11 eV, the mean ε₂, smoothed by 0.1 eV, has peaks of 2.7 at 4.5 eV, 5.5 at 5.8 eV, 3.0 at 7.9 eV and 4.0 at 9.1 eV."]}, "run_times": {"this_property": ["HSE06 single point with band energies (20 atoms, 8 k-points, bands at 6 k-points): 24 s on 16 vCPUs (Intel Xeon).", "r²SCAN+rVV10 single point with independent-particle optics (20 atoms, 24 k-points, 12-point k-mesh for the optics, 213 bands, k·p interpolation between the k-points): 82 s on 16 vCPUs (Intel Xeon).", "r²SCAN+rVV10 single point with independent-particle optics (20 atoms, 24 k-points, 1 k-point for the optics, 58 empty bands): 22 s on 16 vCPUs (Intel Xeon).", "Together these used 34 vCPU-minutes."]}}